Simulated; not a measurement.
{"formula": "Bi2MgSnO6", "space_group": "R3", "property": "Seebeck coefficient against doping and temperature", "of": {"carriers": "holes"}, "method": {"name": "Boltzmann equation at a constant relaxation time, on r²SCAN's bands with spin–orbit coupling", "program": "The DFT code and BoltzTraP2 26.3.1", "known_error": "In our only tests with gaps over 1 eV in r²SCAN, on three oxides and TiCoSb, whose gaps reach 2.2 eV, it fell short of all 14 measured coefficients, typically by a third."}, "notes": ["BoltzTraP2 interpolated the bands from 333 k-points that symmetry leaves distinct, and misses further points near the edges by about 1 meV.", "Each mass is that of one parabolic band with as many holes and the same conductivity or Seebeck coefficient.", "The values without an axis are for grains of all orientations side by side.", "While one sign of carrier conducts, the coefficient depends on how the relaxation time changes with energy, and not on its length. The second set of values has scattering in proportion to the density of states, which in doped crystals missed measurements by more, nearly always falling short, and sometimes had the wrong sign.", "Doping only moves the Fermi level in the static crystal's bands, which is crude at 10²¹ per cm³. Phonon drag and polarons are left out, and whether the crystal can be so doped or so heated isn't calculated.", "The remaining notes are on the crystal's structure and ground state.", "With spin–orbit coupling a gap in r²SCAN is usually too narrow, so it needn't be nearer the real one than the gap without."], "caution": "Some of these results are doubtful; see the notes after them.", "values": {"net_doping_per_cm3": [1e+18, 1e+19, 1e+20, 1e+21], "seebeck_coefficient_microvolt_per_K": {"300 K": [735, 537, 340, 155], "600 K": [813, 615, 417, 222], "900 K": [844, 645, 447, 248]}, "seebeck_coefficient_with_scattering_by_density_of_states_microvolt_per_K": {"300 K": [695, 496, 300, 114], "600 K": [771, 572, 374, 181], "900 K": [818, 619, 421, 226]}, "seebeck_coefficient_by_axis_microvolt_per_K": {"a": {"300 K": [750, 551, 354, 170], "600 K": [823, 625, 426, 230], "900 K": [846, 648, 450, 250]}, "c": {"300 K": [708, 509, 311, 121], "600 K": [787, 588, 390, 199], "900 K": [835, 636, 438, 244]}}, "conductivity_over_relaxation_time_1e18_per_ohm_m_s": {"300 K": [0.0086, 0.086, 0.86, 8.2], "600 K": [0.0073, 0.073, 0.73, 7.0], "900 K": [0.006, 0.06, 0.6, 5.8]}, "conductivity_over_relaxation_time_by_axis_1e18_per_ohm_m_s": {"a": {"300 K": [0.0085, 0.085, 0.86, 8.7], "600 K": [0.0081, 0.081, 0.81, 7.9], "900 K": [0.0069, 0.068, 0.68, 6.6]}, "c": {"300 K": [0.0088, 0.087, 0.86, 7.2], "600 K": [0.0058, 0.058, 0.57, 5.1], "900 K": [0.0044, 0.044, 0.43, 4.1]}}, "fermi_level_below_the_valence_band_top_eV": {"300 K": [-0.16, -0.1, -0.04, 0.04], "600 K": [-0.38, -0.26, -0.14, -0.01], "900 K": [-0.61, -0.43, -0.25, -0.07]}, "conductivity_mass_in_electron_masses": {"300 K": [3.3, 3.3, 3.3, 3.4], "600 K": [3.9, 3.9, 3.9, 4.0], "900 K": [4.7, 4.7, 4.7, 4.9]}, "seebeck_mass_in_electron_masses": {"300 K": [6.5, 6.5, 6.5, 6.4], "600 K": [6.0, 6.0, 5.9, 5.8], "900 K": [5.0, 5.0, 5.0, 4.8]}, "highest_power_factor_over_relaxation_time_1e10_W_per_m_K2_s": {"300 K": 20, "600 K": 34, "900 K": 36}, "doping_at_that_power_factor_per_cm3": {"300 K": 1e+21, "600 K": 1e+21, "900 K": 1e+21}, "seebeck_coefficient_at_that_power_factor_microvolt_per_K": {"300 K": 155, "600 K": 222, "900 K": 248}, "gap_of_these_bands_eV": 3.08}, "structure": {"cell": {"a": 5.7, "c": 14.234}, "sites": [["Bi", "3a", 0, 0, 0], ["Bi", "3a", 0, 0, 0.5003], ["Mg", "3a", 0, 0, 0.2188], ["Sn", "3a", 0, 0, 0.7154], ["O", "9b", 0.1027, 0.3617, 0.2823], ["O", "9b", 0.1046, 0.7502, 0.7821]], "relaxed_in": "r²SCAN", "starting_structure": "a calculated one, made by putting other elements into a structure from the Materials Project or the Crystallography Open Database and relaxing it with the learned potential PET-OMat"}, "ground_state": {"method": "r²SCAN", "program": "dft", "energy_above_hull_meV_per_atom": 31, "magnetic_order": "none"}, "notes_on_the_results": {"notes": ["The bands have a gap of 3.08 eV, against a gap of 3.54 eV without spin–orbit coupling.", "Within 0.3 eV of their top, the valence bands have maxima at a point near k = (0.07, 0.15, 1.49) (one valley), at a point near k = (0.14, 0.11, 1.5) (one valley, in one spin–orbit branch, 0.14 eV lower) and at a point near k = (0.15, 0.08, 1.5) (one valley, in one spin–orbit branch, 0.15 eV lower). Here k is in the reciprocal axes of the conventional cell. Valleys with a barrier of under 15 meV between them count as one. Where the coupling parts the spins, a valley that is named for a point may lie beside it.", "The highest power factor is sought among the dopings of 10¹⁷ to 10²¹ per cm³ that give the coefficient the carriers' own sign, and leave the Fermi level within 0.5 eV of the gap. At 300, 600 and 900 K it is still rising at one of those limits.", "The remaining notes are on the crystal's structure and ground state.", "Without spin–orbit coupling, a wide gap in r²SCAN of an oxide of Bi is typically within about 10% of the measured edge of absorption."]}, "run_times": {"this_property": ["r²SCAN+SOC single point with band energies, 3 runs (10 atoms, 4×4×4 k-mesh): from 9 s (bands at 60 k-points) to 62 s (bands at 293 k-points) on 16 vCPUs, summing to 84 s.", "BoltzTraP2, band interpolation and Boltzmann transport (10 atoms, 12 bands, 333 irreducible k-points): 17 s on 4 vCPUs (AMD EPYC).", "BoltzTraP2, band interpolation and search for valleys (10 atoms, 12 bands, 333 irreducible k-points): 8 s on 4 vCPUs (AMD EPYC).", "Together these used 24 vCPU-minutes."]}}